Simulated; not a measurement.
{"material": "BaCu2Sb2", "space_group": "P4/nmm (129)", "method": "Plane-wave PAW DFT in our DFT code, on a perfect, fully ordered crystal, which may really be disordered, or stable only at another pressure or temperature. The main method, r²SCAN, relaxed it at 0 K within its space group, and searched its primitive cell for a lower electronic or magnetic state. Its Fermi surface is in r²SCAN, PBEsol, LAK (the meta-GGA of Lebeda, Aschebrock and Kümmel), HSE06 and r²SCAN with spin–orbit coupling, all from that structure and any moments, with no further search. Spin–orbit coupling is left out unless it's named. The interpolated bands were cut into sheets at a row of energies, for a thermal mean at 295 K, and Chambers's formula was summed over the electrons' semiclassical orbits on them, without magnetic breakdown. Except in any section on phonons, the scattering isn't calculated. Every state is assumed to have either the same mean free path λ or the same relaxation time, whose size then cancels from the weak-field Hall coefficient. In r²SCAN with spin–orbit coupling the sheets are the program's coarser ones, since the run with the usual ones failed. The Hall tensors for assumed scattering in r²SCAN with spin–orbit coupling, at 295 K, and any bands' parts of them, come instead from further runs, in which our own code summed the weak-field limit of Chambers's formula over the sheets' triangles, with no orbits. Those sheets were cut at the usual accuracy, though in r²SCAN with spin–orbit coupling without the program's optional refinement.", "definitions": "The Hall tensor R is that of E = (R B) × J, and is negative for electrons. Its mean is a third of its trace. The Hall density is 1/|eR|, from that mean, and counts the carriers only for a single round pocket. ρλ is the resistivity times an equal path, and its mean is that of the mean conductivity. The Hall mobility is the size of the mean R over the mean resistivity, so in an anisotropic metal it mixes directions. It's left out where the anisotropy is extreme, or puts it above the mobility for every choice of axes. The ballistic conductance is per area of the named plane. x lies along a, y in the plane of a and b, and z at right angles to both.", "tests": "Our tests, as shares of a Hall tensor's largest component (or of 0.5e-10 m³/C, if that is more), for assumed scattering: in the main method, finer meshes and sheets moved about 4,000 metals' tensors at 0 K by a median 0.3%, about one in 100 by over 10%, and the worst by 56%. Our own sum over the triangles stands in for the orbits where the usual sheets failed, where ρλ differs over tenfold between directions, or where the tensors at 0 and 295 K lie very far apart. In PBEsol, VASP with BoltzTraP2 repeated 131 cells of up to 8 atoms within a median 2.5% for equal paths and 5% for equal times, though a tenth were over about 20% off, and the worst 73%. The finer settings moved the mean transverse magnetoresistance at 100 T nm by a median 0.3% of itself and up to 20%, where it's over 0.001%. HSE06's k-mesh is twice as coarse as the others', and neither it nor the phonons' meshes were tested.", "lab_check": "Our Hall coefficients missed their lab check, which was fixed beforehand for equal paths. In 15 nonmagnetic compounds at room temperature, two of them silicides and none an aluminide, the main method's differed from the measured ones by a median 59%, with one sign wrong, and 5 of 14 elements' signs were wrong too. For equal times the compounds' differed by 57%, with no sign wrong. With the phonons' own scattering they differed by 39%, with no sign wrong, in the 14 that gave a value. Most of the measurements are of films or were read off figures, and three doubtful ones were left out. Other studies of three of our worst misses, which we looked for only afterwards, differ from those used by up to tenfold and lie nearer to ours, so these figures may overstate our errors up to twofold.", "doubts": ["Some of these results are doubtful; see the notes after them."], "with_the_phonons'_scattering": "Its phonons weren't calculated, so its stability is unchecked too.", "Hall_coefficient_at_295_K_for_assumed_scattering_1e-10_m3_C": {"r²SCAN": {"equal_mean_free_paths": {"field along a": 7.41, "field along c": 2.19, "mean": 5.67}, "equal_relaxation_times": {"field along a": 5.63, "field along c": 1.63, "mean": 4.29}}, "PBEsol": {"equal_mean_free_paths": {"field along a": 6.53, "field along c": 1.98, "mean": 5.01}, "equal_relaxation_times": {"field along a": 6.03, "field along c": 1.64, "mean": 4.57}}, "LAK": {"equal_mean_free_paths": {"field along a": 7.47, "field along c": 2.17, "mean": 5.7}, "equal_relaxation_times": {"field along a": 5.94, "field along c": 1.67, "mean": 4.52}}, "HSE06": {"equal_mean_free_paths": {"field along a": 7.38, "field along c": 2.31, "mean": 5.69}, "equal_relaxation_times": {"field along a": 3.96, "field along c": 1.47, "mean": 3.13}}, "r²SCAN with spin–orbit coupling": {"equal_mean_free_paths": {"field along a": 7.32, "field along c": 2.33, "mean": 5.65}, "equal_relaxation_times": {"field along a": 5.47, "field along c": 1.61, "mean": 4.18}}}, "its_mean_for_equal_paths": {"sign": "All 5 methods with a value have it positive, though they share that assumption.", "range_across_methods_1e-10_m3_C": 0.69, "as_percent_of_their_mean_size": 12.0}, "from_that_mean": {"r²SCAN": {"sign": "as of holes", "Hall_density_1e22_per_cm3": 1.1, "Hall_density_per_atom": 0.26, "Hall_mobility_for_each_nm_of_path_cm2_V_s": 2.86}, "PBEsol": {"sign": "as of holes", "Hall_density_1e22_per_cm3": 1.24, "Hall_density_per_atom": 0.294, "Hall_mobility_for_each_nm_of_path_cm2_V_s": 2.57}, "LAK": {"sign": "as of holes", "Hall_density_1e22_per_cm3": 1.09, "Hall_density_per_atom": 0.258, "Hall_mobility_for_each_nm_of_path_cm2_V_s": 2.88}, "HSE06": {"sign": "as of holes", "Hall_density_1e22_per_cm3": 1.1, "Hall_density_per_atom": 0.259, "Hall_mobility_for_each_nm_of_path_cm2_V_s": 2.85}, "r²SCAN with spin–orbit coupling": {"sign": "as of holes", "Hall_density_1e22_per_cm3": 1.1, "Hall_density_per_atom": 0.261, "Hall_mobility_for_each_nm_of_path_cm2_V_s": 2.71}}, "by_band_in_r²SCAN_for_equal_paths": {"about": "The bands near the Fermi level, upwards in energy, but for those with next to no part. Two that a screw axis sticks together on a face of the zone count as one.", "bands": [{"percent_of_the_conductivity": 5.9, "part_of_the_mean_Hall_coefficient_1e-10_m3_C": 1.79}, {"percent_of_the_conductivity": 36.0, "part_of_the_mean_Hall_coefficient_1e-10_m3_C": 3.79}, {"percent_of_the_conductivity": 58.1, "part_of_the_mean_Hall_coefficient_1e-10_m3_C": 0.082}]}, "magnetoresistance": {"about": "The rise of the resistivity in a field, in % and to no finer than 0.001, for equal paths. It depends only on the field times the path. A mean is over fields and currents along x, y and z. These values have no lab check.", "transverse_mean": {"r²SCAN": {"100 T nm": 3.3, "1000 T nm": 87.0}, "PBEsol": {"100 T nm": 3.5, "1000 T nm": 96.0}, "LAK": {"100 T nm": 3.3, "1000 T nm": 85.0}, "HSE06": {"100 T nm": 3.0, "1000 T nm": 78.0}, "r²SCAN with spin–orbit coupling": {"100 T nm": 2.8, "1000 T nm": 86.0}}, "longitudinal_mean": {"r²SCAN": {"100 T nm": 0.68, "1000 T nm": 9.6}, "PBEsol": {"100 T nm": 0.89, "1000 T nm": 11.0}, "LAK": {"100 T nm": 0.64, "1000 T nm": 9.0}, "HSE06": {"100 T nm": 0.73, "1000 T nm": 11.0}, "r²SCAN with spin–orbit coupling": {"100 T nm": 0.44, "1000 T nm": 7.6}}, "in_r²SCAN_at_100_T_nm": {"field along x": {"current along x": 0.24, "current along y": 0.54, "current along z": 8.0}, "field along y": {"current along x": 0.54, "current along y": 0.24, "current along z": 8.0}, "field along z": {"current along x": 1.3, "current along y": 1.3, "current along z": 1.6}}}, "Fermi_surface": {"r²SCAN": {"rho_lambda_1e-16_ohm_m2": {"along a": 15.0, "along c": 56.8, "mean": 19.8}, "mean_speed_1e5_m_s": 8.28, "ballistic_conductance_1e15_S_m2": {"(001)": 0.171, "(100)": 0.477, "(110)": 0.413, "(101)": 0.447, "(111)": 0.402}}, "PBEsol": {"rho_lambda_1e-16_ohm_m2": {"along a": 14.9, "along c": 51.1, "mean": 19.5}, "mean_speed_1e5_m_s": 7.75, "ballistic_conductance_1e15_S_m2": {"(001)": 0.185, "(100)": 0.48, "(110)": 0.418, "(101)": 0.452, "(111)": 0.407}}, "LAK": {"rho_lambda_1e-16_ohm_m2": {"along a": 15.0, "along c": 55.1, "mean": 19.8}, "mean_speed_1e5_m_s": 8.45, "ballistic_conductance_1e15_S_m2": {"(001)": 0.173, "(100)": 0.477, "(110)": 0.413, "(101)": 0.448, "(111)": 0.402}}, "HSE06": {"rho_lambda_1e-16_ohm_m2": {"along a": 14.8, "along c": 64.6, "mean": 19.9}, "mean_speed_1e5_m_s": 9.87, "ballistic_conductance_1e15_S_m2": {"(001)": 0.155, "(100)": 0.478, "(110)": 0.414, "(101)": 0.448, "(111)": 0.402}}, "r²SCAN with spin–orbit coupling": {"rho_lambda_1e-16_ohm_m2": {"along a": 15.4, "along c": 72.0, "mean": 20.8}, "mean_speed_1e5_m_s": 7.77, "ballistic_conductance_1e15_S_m2": {"(001)": 0.147, "(100)": 0.462, "(110)": 0.397, "(101)": 0.43, "(111)": 0.385}}}, "at_0_K": {"Hall_coefficient_1e-10_m3_C": {"r²SCAN": {"equal_mean_free_paths": {"field along a": 7.46, "field along c": 2.17, "mean": 5.7}, "equal_relaxation_times": {"field along a": 5.83, "field along c": 1.67, "mean": 4.44}}}, "largest_change_of_a_component_with_finer_meshes_and_sheets_in_r²SCAN": {"equal_mean_free_paths": {"1e-10_m3_C": 0.033, "percent_of_the_largest_component": 0.4}, "equal_relaxation_times": {"1e-10_m3_C": 0.032, "percent_of_the_largest_component": 0.5}}}, "copper_calculated_likewise": {"Hall_coefficient_at_295_K_1e-10_m3_C": {"with_the_phonons'_scattering": {"r²SCAN": -0.399, "PBEsol": -0.389, "RPBE": -0.477}, "equal_mean_free_paths": {"r²SCAN": -0.357, "PBEsol": -0.358, "LAK": -0.35, "HSE06": -0.375}, "equal_relaxation_times": {"r²SCAN": -0.452, "PBEsol": -0.453, "LAK": -0.444, "HSE06": -0.472}}, "transverse_magnetoresistance_at_100_T_nm_percent": {"r²SCAN": 0.027, "PBEsol": 0.027, "LAK": 0.027, "HSE06": 0.028}}, "structure_in_r²SCAN": {"conventional_cell": {"lengths_A": [4.6922, 4.6922, 10.7267], "angles_deg": [90.0, 90.0, 90.0]}, "primitive_vectors_A": [[4.6922, 0.0, 0.0], [0.0, 4.6922, 0.0], [0.0, 0.0, 10.7267]], "fractional_sites": [["Ba", 0.5, 0.0, 0.2392], ["Ba", 0.0, 0.5, 0.7608], ["Cu", 0.0, 0.0, 0.0], ["Cu", 0.5, 0.5, 0.0], ["Cu", 0.5, 0.0, 0.6269], ["Cu", 0.0, 0.5, 0.3731], ["Sb", 0.0, 0.0, 0.5], ["Sb", 0.5, 0.5, 0.5], ["Sb", 0.5, 0.0, 0.8743], ["Sb", 0.0, 0.5, 0.1257]]}, "notes_on_the_results": {"doubts": ["In r²SCAN its ρλ differs 3.8-fold between directions, so a polycrystal's Hall coefficient can lie far from this mean."]}, "run_times": ["r²SCAN relaxation of the crystal, with a search for lower electronic states, in our DFT code (10 atoms): 74 s on 32 vCPUs (AMD EPYC).", "r²SCAN Fermi sheets at 295 K, with their orbits in a magnetic field, in our DFT code (10 atoms): 171 s on 16 vCPUs (AMD EPYC).", "r²SCAN Fermi sheets at 0 K, with their orbits in a magnetic field, in our DFT code, 2 runs (10 atoms): 86 to 135 s each on 16 vCPUs (Intel Xeon).", "PBEsol Fermi sheets at 295 K, with their orbits in a magnetic field, in our DFT code (10 atoms): 476 s on 16 vCPUs (Intel Xeon).", "LAK Fermi sheets at 295 K, with their orbits in a magnetic field, in our DFT code (10 atoms): 228 s on 16 vCPUs (Intel Xeon).", "HSE06 Fermi sheets at 295 K, with their orbits in a magnetic field, in our DFT code (10 atoms): 226 s on 16 vCPUs (Intel Xeon).", "r²SCAN with spin–orbit coupling Fermi sheets at 295 K, with their orbits in a magnetic field, in our DFT code, in which at least one calculation stopped for want of memory: 145 s on 16 vCPUs (Intel Xeon).", "r²SCAN with spin–orbit coupling Fermi sheets at 295 K, with their orbits in a magnetic field, in our DFT code (10 atoms): 84 s on 16 vCPUs (Intel Xeon).", "r²SCAN with spin–orbit coupling Fermi sheets at 295 K, for the sum over their triangles, in our DFT code (10 atoms): 173 s on 16 vCPUs (AMD EPYC)."]}